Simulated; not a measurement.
{"formula": "Pb4Zr3TiO12", "space_group": "P1", "property": "point defect", "of": {"defect": "Al on Ti's site"}, "method": {"name": "r²SCAN supercell at one k-point, searched from several starting structures in PBEsol, relaxed in VASP, given its energies by single points in our DFT code, corrected for its size, and set against HSE06's band edges", "program": "VASP 6.6.1 for the supercells' structures, with our DFT code for their energies, our DFT code for the band edges and the permittivity, and pydefect 0.10.1 for the correction", "known_error": "Twenty-four acceptors' levels were 0.26 eV from measured ones on average, and mostly too deep, and localised holes were up to 0.8 eV too deep; formation energies were 0.5 eV off for Schottky and Frenkel pairs, nearly all in halides, and a like calculation of neutral oxygen vacancies was 0.8 eV off. All those tests but the oxygen vacancies' had VASP's energies for the supercells, and not our DFT code's. The cells weren't relaxed again in our DFT code, which would usually change the energies only slightly."}, "notes": ["Charges from +1 to −1 were calculated, in a supercell of 60 atoms whose images lie 10.1 Å apart. There, at one mean-value k-point, away from Γ, VASP relaxed ten defect structures with PBEsol, and then, with r²SCAN, the best at each charge that the defect held. A relaxation stops, often at its first step in the second functional, once it is predicted to gain under 4 meV more in the first or 8 meV in the second, and that gain is counted. One that runs out of steps may have up to 50 meV left. The size correction (after Kumagai and Oba) uses a static permittivity of 36 to 136 by axis.", "This Al has no valence electron left to give once the defect's charge is −1, so at +1 the further holes are on the host's atoms. Only the nearest neighbours are listed, so longer bonds may be left out. In such a compound of Pb and Ti, HSE06's gap may be too wide as well as too narrow, and the levels' depths err with it. The edges' error also passes into the formation energies of charged states, and of those with a shallow or localised carrier.", "The remaining notes are on the crystal's structure and ground state.", "In a wide-gap oxide of Ti, V, Nb, Ta, Mo or W, the gap in r²SCAN is typically 0 to 15% below the measured edge of absorption, by our tests.", "With spin–orbit coupling a gap in r²SCAN is usually too narrow, so it needn't be nearer the real one than the gap without."], "caution": "Some of these results are doubtful; see the notes after them.", "structure": {"cell": {"a": 5.81, "b": 5.876, "c": 10.075, "alpha": 73.4, "beta": 90.15, "gamma": 60.12}, "sites": [["Pb", "1a", 0, 0, 0], ["Pb", "1a", 0.2376, 0.5019, 0.7444], ["Pb", "1a", 0.4798, 0.0087, 0.476], ["Pb", "1a", 0.7277, 0.5178, 0.2364], ["Zr", "1a", 0.1369, 0.6946, 0.3721], ["Zr", "1a", 0.6442, 0.6903, 0.8777], ["Zr", "1a", 0.892, 0.1885, 0.6255], ["Ti", "1a", 0.3901, 0.1994, 0.1219], ["O", "1a", 0.0122, 0.8871, 0.5159], ["O", "1a", 0.0321, 0.3847, 0.0228], ["O", "1a", 0.0361, 0.3901, 0.4848], ["O", "1a", 0.2971, 0.8864, 0.7402], ["O", "1a", 0.3059, 0.9024, 0.2602], ["O", "1a", 0.3111, 0.3876, 0.2541], ["O", "1a", 0.5038, 0.9061, 0.0148], ["O", "1a", 0.5144, 0.39, 0.5116], ["O", "1a", 0.5263, 0.3901, -0.0004], ["O", "1a", 0.7748, 0.9036, 0.2382], ["O", "1a", 0.8227, 0.8853, 0.7706], ["O", "1a", 0.82, 0.3858, 0.7708]], "relaxed_in": "r²SCAN", "starting_structure": "a calculated one from the Materials Project"}, "values": {"host_band_gap_eV": 3.97, "stable_charges": null, "transition_levels": [{"charges": "0/-1", "above_valence_band_eV": null, "below_conduction_band_eV": null}], "formation_energy_with_fermi_level_at_valence_band_top_eV": {"0": null, "-1": 2.07}, "formation_energy_with_fermi_level_in_mid_gap_eV": 0.08, "growth_for_these_energies": {"favours_the_defect": "most", "chemical_potentials_from_elements_at_0_K_eV": {"Al": -6.62, "Ti": -8.03}, "in_equilibrium_with": ["the phases into which the crystal would decompose, in its place", "O₂ gas at 1000 K and 1 bar", "solid PbO from the Materials Project", "solid PbTiO₃ from the Materials Project", "solid Al₂O₃ from the Materials Project"]}, "unpaired_electrons": {"0": 1, "-1": 0}}, "ground_state": {"method": "r²SCAN", "program": "our DFT code", "energy_above_hull_meV_per_atom": 35, "magnetic_order": "none"}, "notes_on_the_results": {"notes": ["Aligned by the mean electrostatic potential, HSE06's valence-band top lies 0.44 eV below r²SCAN's, and its conduction-band bottom 0.37 eV above r²SCAN's, whose gap is 3.17 eV with the supercell's settings. These values leave out spin–orbit coupling, which narrows the ground state's gap by 0.10 eV. Unless it is said below, a deep level stays put while those edges move, so its depth changes by that edge's shift.", "The formation energies and levels are from single points in our DFT code with r²SCAN, at the same k-point, on the structures that VASP relaxed: the perfect cell's and the defect's at charges of +1, 0 and −1, and also as the trapped hole distorts it. The elements' energies are our DFT code's too, as the chemical potentials are. The structures, the spins, the orbitals that decide which states count and the relaxation that follows a capture are VASP's. So are r²SCAN's own gap and band edges above.", "At a charge of −1, it has 6 O at 1.90 to 2.04 Å, where Ti had 6 O at 1.87 to 2.17 Å. At a charge of +1, it has 6 O at 1.89 to 2.07 Å, where Ti had 6 O at 1.87 to 2.17 Å.", "These energies put the crystal 35 meV per atom above its competing phases of other formulas, so it is taken as level with them, which narrows the chemical potentials' range or fixes them.", "The following capture's numbers are only for information, and aren't settled, since the energy of one of its two charges isn't. At a charge of 0 the defect can capture an electron from the conduction-band bottom, which frees 3.61 eV. The atoms then move, by 5.9 amu^½ Å in mass-weighted distance, and give 0.89 eV to phonons, so the emission peaks at 2.71 eV. Of that relaxation, 0.32 eV is the correction for the cell's size, mostly for the ions' polarisation beyond it. The motion and its forces are only those within the cell. By the forces that set off that motion, the phonons' mean energy is 46 meV, and so the Huang–Rhys factor is 20. That makes the band 0.47 eV wide at half its height in the cold, and 0.56 eV at 300 K. The two states' parabolas cross 2.1 eV up, which is the classical barrier to capture without light. Any error in HSE06's gap passes into these energies. This capture is at the level (0/−1), 0.36 eV above the valence-band top and 3.61 eV below the conduction-band bottom. That isn't among the levels above, since the state at a charge of 0 misses being stable by 0.11 eV where it comes nearest. In that state the hole traps itself. 66% of its orbital is on one O. The O's bond to Al, of 1.90 Å, lengthens by 0.02 Å, its bond to Zr, of 2.19 Å, lengthens by 0.23 Å, and its bond to Pb, of 2.36 Å, lengthens by 0.15 Å. Farther out, one Pb at 5.07 Å moves most, by 0.25 Å outwards.", "At a charge of +1 at least one starting structure didn't settle, or rearranged the whole cell, and is left out.", "At a charge of +1, but for the move of the valence-band top to HSE06's, holes are bound hardly more deeply than in the perfect crystal, if at all, and may lie on the host. So that charge isn't counted. The charge 0 misses being stable by 0.11 eV. But its hole is taken to move with the valence-band top from r²SCAN to HSE06, which adds 0.44 eV, while those at +1 aren't, in much the same structure. So it may be stable, and its energy and levels aren't settled. Whether a charge more positive than 0 is stable isn't known, since that turns on an energy that this method can't give.", "These numbers aren't settled, and are only for information. The charges that came out stable are +1 and −1. With the Fermi level at the valence-band top, the formation energy came out at 1.11 eV at a charge of +1 and 1.70 eV at 0. A localised carrier's energy is from an orbital of the distorted cell without it, and moves with its band edge from r²SCAN to HSE06. Counted from the valence-band top, the runs put the level (+1/−1) at 0.48 eV.", "O₂ is taken as no richer than at 1000 K and 1 bar, and all else is at 0 K. With the Fermi level less than 1.91 eV below the conduction-band bottom its energy is below zero, so it would form until it had pushed the Fermi level back.", "Another form of this crystal is 4 meV per atom lower, so this one may be unstable to a distortion that this supercell can't hold."]}, "run_times": {"this_property": ["Our DFT code, r²SCAN single point, 6 runs: from 16 s (60 atoms, 1 k-point) to 51 s (60 atoms, 1 k-point, spin-polarised) on 4 vCPUs (Intel Xeon), summing to 3.3 min.", "Our DFT code, HSE06 single point with band energies (20 atoms, 24 k-points, bands at 3 k-points): 2.1 min on 16 vCPUs (AMD EPYC).", "Our DFT code, r²SCAN single point with band energies (20 atoms, 75 k-points, bands at 4 k-points): 14 s on 16 vCPUs (AMD EPYC).", "Our DFT code, r²SCAN single point with band energies (20 atoms, 75 k-points, bands at 13 k-points): 1.8 min on 4 vCPUs (Intel Xeon).", "Our DFT code, r²SCAN DFPT Γ-point phonons, permittivity and Born charges with their ground state (20 atoms, 32 k-points, further k-points of its own for the field's response): 1.8 min on 16 vCPUs (AMD EPYC).", "Our DFT code, r²SCAN DFPT Γ-point phonons with their ground state (20 atoms, 140 k-points): 4.0 min on 16 vCPUs (AMD EPYC).", "pydefect, finite-size charge corrections, 23 runs: 1 to 3 s each on 4 vCPUs (AMD EPYC), summing to 57 s.", "Its runs, timed or not, include those on the perfect crystal, and any on an element, but not those behind its hull of competing phases."]}}